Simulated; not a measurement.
{"formula": "Y2RhIrSi2", "space_group": "Pmc2_1", "property": "Mössbauer parameters", "of": {"nucleus": "193Ir"}, "method": {"name": "r²SCAN", "program": "dft", "known_error": "These runs use's own PAW data, which differ from the ground state's."}, "notes": ["Spin–orbit coupling is left out, which can move the gradients at and beside Ir. In our tests it moved some heavy elements' by next to nothing, and Bi's in Bi₂Se₃ by over half."], "structure": {"cell": {"a": 4.231, "b": 7.406, "c": 6.875}, "sites": [["Y", "2a", 0, 0.0614, 0.0002], ["Y", "2b", 0.5, 0.4396, 0], ["Rh", "2a", 0, 0.3169, 0.3477], ["Ir", "2b", 0.5, 0.1828, 0.6552], ["Si", "2a", 0, 0.353, 0.7011], ["Si", "2b", 0.5, 0.1412, 0.2992]], "relaxed_in": "r²SCAN", "starting_structure": "a guess, made by putting other elements into another crystal's structure, and relaxing or resizing it with learned potentials"}, "values": {"sites": {"Ir": {"isomer_shift_mm_per_s": 0.49, "quadrupole_splitting_mm_per_s": 2.31, "Vzz_1e21_V_per_m2": 14.0, "asymmetry": 0.67, "Vzz_axis": "at 22° to its shortest bond (to Si)"}}}, "ground_state": {"method": "r²SCAN", "program": "dft", "energy_above_hull_meV_per_atom": 0, "magnetic_order": "none"}, "notes_on_the_results": {"notes": ["The parameters are for atoms at rest. Velocities are for the γ ray of 73 keV. The splitting has the sign of eQVzz, for the ground level's tabulated quadrupole moment Q of +751 mb (Stone, IAEA, INDC(NDS)-0833, 2021).", "By Löwdin's projections in the DFT code, Ir's d orbitals hold 8.05 electrons, and dxy + dx²−y² − (dxz + dyz)/2 − dz² is +0.07, with z along the axis of Vzz. These counts move charge from anions to cations, so they compare only between sites with like neighbours, and to about 0.03 electron. A positive imbalance makes Vzz more positive, but uneven p orbitals, which aren't counted, often outweigh it.", "The isomer shift is against Ir metal, from the density at the nucleus by a straight line that is fitted to the measured shifts of 7 sites. So few sites make the known error itself unsure, and five of them are complex ions, which we calculated in salts of our own choice."]}, "run_times": {"this_property": ["r²SCAN single point with electric field gradients (12 atoms, 910 k-points): 4.3 min on 4 vCPUs (Intel Xeon).", "r²SCAN single point with electric field gradients on a coarser k-mesh as a check (12 atoms, 400 k-points): 91 s on 4 vCPUs (Intel Xeon).", "r²SCAN single point (12 atoms, 400 k-points): 54 s on 4 vCPUs (AMD EPYC).", "Together these used 27 vCPU-minutes."]}}